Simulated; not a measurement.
{"formula": "Hf6RuIn2", "space_group": "P-62m", "property": "electric field gradients and quadrupole couplings", "method": {"name": "r²SCAN", "program": "dft", "known_error": "In our tests on 74 crystals, 83 quadrupole couplings of various elements lay typically 10% from the measured ones, and within 25% four times in five, though small ones can be far off."}, "notes": ["The gradients are for atoms at rest. Vzz is the tensor's principal value of largest size. A coupling is the size of eQVzz/h, for the isotope's tabulated quadrupole moment Q (Stone, IAEA, INDC(NDS)-0833, 2021). A site's number counts its element's sites in the structure's order.", "Spin–orbit coupling is left out, which can move the gradients at and beside Hf and In. In our tests it moved some heavy elements' by next to nothing, and Bi's in Bi₂Se₃ by over half."], "caution": "Some of these results are doubtful; see the notes after them.", "structure": {"cell": {"a": 8.133, "c": 3.336}, "sites": [["Hf", "3f", 0.3846, 0, 0], ["Hf", "3g", 0.747, 0, 0.5], ["Ru", "1a", 0, 0, 0], ["In", "2d", "1/3", "2/3", 0.5]], "relaxed_in": "r²SCAN", "starting_structure": "a calculated one from the Alexandria database"}, "values": {"sites": {"Hf1": {"Vzz_1e21_V_per_m2": -19.8, "asymmetry": 0.97, "isotope": "177Hf", "quadrupole_coupling_size_MHz": 1613, "highest_NQR_line_MHz": 310}, "Hf2": {"Vzz_1e21_V_per_m2": -8.56, "asymmetry": 0.92, "isotope": "177Hf", "quadrupole_coupling_size_MHz": 698, "highest_NQR_line_MHz": 136}, "Ru": {"Vzz_1e21_V_per_m2": 18.0, "asymmetry": 0.0, "isotope": "101Ru", "quadrupole_coupling_size_MHz": 200, "highest_NQR_line_MHz": 59.9}, "In": {"Vzz_1e21_V_per_m2": 16.4, "asymmetry": 0.0, "Vzz_axis": "along c (towards a neighbouring In)", "isotope": "115In", "quadrupole_coupling_size_MHz": 306, "highest_NQR_line_MHz": 51.0}}}, "ground_state": {"method": "r²SCAN", "program": "dft", "energy_above_hull_meV_per_atom": 48, "magnetic_order": "none"}, "notes_on_the_results": {"notes": ["By Löwdin's projections, In's p orbital along the axis of Vzz holds 0.72 electrons, and the two across it 0.98 each on average. These counts move charge from anions to cations, so they compare only between sites with like neighbours, and to about 0.03 electron. In our tests such counts followed large changes of a gradient, but not always those of about 10%.", "At Hf1, Hf2 and Ru, a coarser mesh of k-points may change the gradient by up to a quarter, or by 0.04 × 10²¹ V/m² where it is small.", "Where the asymmetry is near 1, Vzz's sign and axis say little."]}, "run_times": {"this_property": ["r²SCAN single point with electric field gradients (9 atoms, 2,400 k-points): 44 s on 16 vCPUs (Intel Xeon).", "r²SCAN single point with electric field gradients (9 atoms, 1,216 k-points): 43 s on 4 vCPUs (AMD EPYC).", "r²SCAN single point (9 atoms, 540 k-points): 35 s on 4 vCPUs (AMD EPYC).", "Together these used 17 vCPU-minutes."]}}